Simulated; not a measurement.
{"material": "amorphous SiO₂/largely crystalline HfO₂ with an oxide layer of 75% Ti and 25% V", "family": "dipole layers between amorphous silica and largely crystalline hafnia", "design": {"dopant": "V", "codopant": "Ti", "share": 75}, "added_cations_1e14_per_cm2": {"Ti": 5.44, "V": 1.81}, "method": "Learned potentials made this structure. NEP89 quenched the two films, and PET-MAD relaxed them, and then, with every mass set to 25 u, melted the middle of the stack at 5000 K, held it at 3200 K for 4.5 ps, cooled it to 1400 K in 9 ps and then to 100 K, and relaxed it. r²SCAN at 500 eV (PAW, Γ point, dipole correction) then relaxed it for up to 12 steps, towards 0.12 eV/Å. Atoms tagged 0 stayed where the potentials put them, and those tagged 2 moved as one body. The undoped stacks' and crystalline oxides' values were calculated beforehand in the DFT code, with the same PAW files. A threshold shift is the vacuum step of a blank, which is the same stack with a layer of HfO₂, less this stack's.", "check_against_measurements": "This method missed its check: for six elements, differences between mean shifts were 0.32 V off, where 0.25 was allowed and predicting no change gives 0.44. That supports a large change's direction, and not its size. The other quantities are unchecked. Measured with Ti alone, in other stacks: about +0.25 V for 1 nm of its oxide (Maeng et al., Applied Physics Letters 96, 082905, 2010). No measured shift was compared for V.", "limits": "There is no silicon channel, gate metal or fixed charge, and the layer was put at the interface by hand. The potentials have no explicit long-range electrostatics. PET-MAD's energies favour large dipoles more than r²SCAN's do, so it probably exaggerates differences between layers. The slab's free faces can set its gap. The melt's height is fixed by an assumed volume for each oxide, which the added thickness mostly repeats.", "note": "This is one small glass. Its step scatters from glass to glass by 0.6 to 1.2 V, depending on the layer, so only the mean of many is a prediction. A state's shares are as the DFT code divides it among the atoms, and another division would give other shares.", "zero_of_the_shifts": "The blank only adds HfO₂ to HfO₂, which should shift nothing, yet its vacuum step lies 0.26 ± 0.05 V from that of the stack with no layer, for an unknown cause. So the zero of these shifts is unsure by about that much, and those from the blank were mostly more negative than the measured ones. This layer's mean shift is negative from the blank and positive from the stack with no layer, so the calculation doesn't show which way it moves a threshold.", "threshold_shift_of_all_cells_V": {"mean": -0.18, "standard_error": 0.066, "cells": 126, "mean_from_the_stack_with_no_layer": 0.095}, "r2SCAN": {"vacuum_step_hafnia_less_silica_eV": -2.354, "slab_gap_eV": 2.489, "highest_filled_state_shares": {"O": 0.95, "Si": 0.03, "Hf": 0.0, "Ti": 0.02, "V": 0.0}, "lowest_empty_state_shares": {"O": 0.24, "Si": 0.01, "Hf": 0.02, "Ti": 0.02, "V": 0.71}, "threshold_shift_V": 1.403, "largest_force_left_eV_per_angstrom": 0.094, "dopants": {"Ti": {"effective_coordination_number": 4.06, "oxygen_bond_angstrom": 1.848, "share_of_its_oxygens_on_Si": 0.64, "share_of_its_oxygens_on_Hf": 0.27}, "V": {"effective_coordination_number": 4.25, "oxygen_bond_angstrom": 1.757, "share_of_its_oxygens_on_Si": 0.33, "share_of_its_oxygens_on_Hf": 0.33}}, "Si_O_Si_bridges": 37, "oxygens_on_one_Si": 22, "O_O_bonds": 0}, "structure_from_the_learned_potentials": {"cell_angstrom": [10.5, 10.5, 29.0], "elements": "O O O O Si O O Si O O O Si O O Si O O Si O O O O O O O O O O Si O Si O Si O O Si O Si O O O O Si O Si O O Si O O Si Si Si O O Si O O O O O Si Si O Si Si O Si Si Si O O O O O O O O O O Hf Hf Hf Hf Hf O Hf O O Hf Hf O O O O O O O O Hf O O O Hf Hf O Hf O O Hf Hf O Hf O O Hf O O O O O O Hf O O Hf Hf Hf O O Hf Hf Hf O Hf O O O O O O O O O O O O O O O O O O O O Ti Ti O O Ti V O Ti Ti O O V Ti O", "tags": "0100001010110000100011001011011001110111011010101010100011111110001101102121212122212111221212222211221212211112222121111221121121112222111112211111111111111111111111111", "positions_angstrom": [[1.927, 1.31, 7.589], [7.226, 6.134, 12.4], [3.949, 4.829, 5.818], [0.362, 1.265, 5.468], [1.901, 1.433, 5.956], [4.692, 8.739, 5.333], [5.341, 2.624, 9.863], [2.369, 4.428, 5.947], [1.351, 10.275, 12.324], [0.579, 6.617, 7.391], [3.72, 5.904, 11.185], [3.906, 2.156, 12.984], [9.398, 4.539, 7.169], [5.057, 4.369, 8.018], [8.849, 8.543, 6.013], [2.846, 0.21, 5.441], [9.099, 0.088, 11.965], [0.757, 1.27, 8.705], [10.086, 7.746, 5.292], [2.122, 8.178, 5.812], [4.797, 6.141, 14.715], [8.816, 4.367, 11.112], [7.41, 8.107, 5.38], [7.438, 3.297, 8.394], [4.123, 1.307, 11.628], [5.612, 6.641, 6.627], [4.848, 7.962, 9.595], [2.436, 1.888, 13.576], [5.364, 5.053, 6.587], [4.125, 3.805, 12.86], [1.842, 3.57, 18.155], [6.166, 9.104, 7.452], [8.04, 3.655, 6.917], [10.367, 1.395, 13.794], [0.22, 5.175, 9.481], [8.85, 8.14, 9.24], [9.86, 1.13, 7.9], [4.623, 4.036, 17.456], [4.992, 1.63, 14.044], [0.413, 2.496, 9.746], [2.357, 2.89, 5.394], [7.971, 9.446, 9.738], [7.752, 5.578, 10.912], [6.804, 4.389, 6.106], [9.161, 0.306, 13.601], [1.598, 4.3, 7.403], [7.261, 8.897, 12.205], [5.981, 8.136, 6.144], [6.72, 0.801, 11.188], [1.528, 5.65, 5.193], [5.3, 1.176, 10.519], [9.491, 1.085, 6.313], [6.09, 3.824, 9.137], [8.904, 10.156, 5.862], [3.611, 9.394, 7.639], [0.962, 7.053, 5.874], [2.22, 5.578, 13.475], [10.27, 8.322, 9.996], [6.424, 4.958, 10.22], [1.234, 0.025, 9.596], [8.202, 6.781, 9.884], [7.758, 10.069, 11.214], [4.017, 7.511, 10.958], [8.875, 8.168, 7.587], [4.966, 9.235, 8.53], [0.256, 5.11, 7.907], [4.808, 7.92, 12.322], [2.998, 4.864, 12.198], [3.306, 9.262, 6.04], [1.338, 0.721, 13.615], [5.013, 0.074, 9.404], [8.444, 2.309, 6.093], [2.641, 6.595, 23.745], [2.648, 0.28, 20.188], [2.637, 1.346, 23.748], [2.578, 8.232, 10.819], [6.138, 9.036, 23.804], [7.597, 8.171, 18.017], [4.386, 1.386, 21.794], [4.986, 3.207, 18.769], [9.639, 5.224, 22.274], [4.389, 2.639, 23.378], [0.89, 7.888, 23.375], [6.027, 9.822, 17.91], [7.888, 7.888, 23.375], [9.588, 9.523, 14.464], [9.581, 9.355, 18.305], [9.658, 0.093, 20.113], [7.888, 1.388, 21.793], [0.889, 2.638, 23.376], [1.119, 6.583, 19.678], [2.639, 9.036, 23.807], [2.73, 7.186, 18.101], [0.89, 4.11, 21.987], [0.885, 1.387, 21.792], [2.639, 3.787, 23.805], [9.637, 6.592, 23.746], [7.886, 6.638, 21.791], [4.75, 8.651, 16.718], [8.294, 7.162, 16.129], [6.137, 6.595, 23.746], [9.639, 3.784, 23.799], [9.862, 7.825, 19.52], [2.641, 10.474, 22.279], [0.835, 1.312, 19.608], [6.138, 1.346, 23.748], [6.138, 5.224, 22.275], [9.785, 2.609, 19.878], [8.537, 5.784, 17.79], [8.056, 6.629, 19.544], [4.269, 1.612, 19.692], [7.888, 9.361, 21.988], [6.139, 10.475, 22.278], [9.639, 9.032, 23.799], [6.139, 3.786, 23.802], [8.021, 1.511, 19.668], [4.386, 6.636, 21.789], [9.601, 6.178, 14.86], [6.202, 5.878, 20.049], [2.737, 5.437, 20.198], [1.002, 10.118, 18.287], [4.388, 4.109, 21.988], [4.388, 7.886, 23.376], [4.17, 0.332, 18.186], [7.693, 3.069, 18.575], [7.889, 2.639, 23.376], [3.811, 7.063, 16.275], [4.333, 6.647, 19.651], [4.389, 9.359, 21.989], [10.28, 4.226, 13.549], [9.439, 3.938, 18.251], [2.906, 9.236, 18.696], [9.64, 10.474, 22.276], [0.892, 9.36, 21.989], [2.639, 5.224, 22.275], [7.888, 4.111, 21.987], [2.436, 2.753, 19.475], [0.099, 6.121, 11.898], [4.75, 5.664, 17.664], [7.029, 7.994, 14.854], [2.398, 8.101, 20.242], [9.639, 1.342, 23.748], [0.888, 6.635, 21.791], [9.577, 5.365, 20.116], [4.89, 8.525, 19.272], [7.21, 3.427, 14.128], [3.031, 3.814, 17.098], [8.049, 0.167, 18.142], [9.27, 3.592, 16.23], [6.118, 0.568, 19.951], [0.669, 2.492, 17.802], [2.041, 7.826, 15.765], [1.879, 3.981, 11.462], [5.41, 3.544, 16.102], [7.754, 0.833, 14.165], [5.892, 4.682, 14.714], [0.136, 3.971, 10.784], [0.947, 4.925, 18.337], [7.287, 5.458, 15.492], [1.109, 9.256, 10.821], [0.456, 5.879, 13.431], [10.004, 8.322, 16.587], [6.464, 1.716, 15.044], [6.442, 7.652, 13.133], [1.574, 10.217, 14.906], [6.167, 0.682, 16.444], [0.69, 8.693, 15.053], [8.835, 4.339, 14.736], [0.73, 7.81, 13.646]]}, "structure_after_r2SCAN": {"cell_angstrom": [10.5, 10.5, 29.0], "elements": "O O O O Si O O Si O O O Si O O Si O O Si O O O O O O O O O O Si O Si O Si O O Si O Si O O O O Si O Si O O Si O O Si Si Si O O Si O O O O O Si Si O Si Si O Si Si Si O O O O O O O O O O Hf Hf Hf Hf Hf O Hf O O Hf Hf O O O O O O O O Hf O O O Hf Hf O Hf O O Hf Hf O Hf O O Hf O O O O O O Hf O O Hf Hf Hf O O Hf Hf Hf O Hf O O O O O O O O O O O O O O O O O O O O Ti Ti O O Ti V O Ti Ti O O V Ti O", "tags": "0100001010110000100011001011011001110111011010101010100011111110001101102121212122212111221212222211221212211112222121111221121121112222111112211111111111111111111111111", "positions_angstrom": [[1.927, 1.31, 7.589], [7.138, 6.039, 12.397], [3.949, 4.829, 5.818], [0.362, 1.265, 5.468], [1.901, 1.433, 5.956], [4.692, 8.739, 5.333], [5.387, 2.614, 9.881], [2.369, 4.428, 5.947], [1.462, 10.454, 12.17], [0.579, 6.617, 7.391], [3.962, 5.981, 11.104], [4.013, 2.193, 12.901], [9.398, 4.539, 7.169], [5.057, 4.369, 8.018], [8.849, 8.543, 6.013], [2.846, 0.21, 5.441], [9.199, 0.045, 11.81], [0.757, 1.27, 8.705], [10.086, 7.746, 5.292], [2.122, 8.178, 5.812], [5.213, 6.249, 14.31], [8.899, 4.44, 11.19], [7.41, 8.107, 5.38], [7.438, 3.297, 8.394], [4.138, 1.277, 11.585], [5.612, 6.641, 6.627], [4.922, 7.992, 9.592], [2.521, 2.061, 13.5], [5.364, 5.053, 6.587], [4.341, 3.816, 12.684], [2.279, 3.571, 17.675], [6.166, 9.104, 7.452], [8.04, 3.655, 6.917], [10.421, 1.462, 13.643], [0.195, 5.118, 9.473], [8.858, 8.144, 9.226], [9.86, 1.13, 7.9], [5.051, 4.088, 16.958], [5.1, 1.626, 13.938], [0.458, 2.45, 9.815], [2.357, 2.89, 5.394], [7.965, 9.451, 9.664], [7.786, 5.563, 10.886], [6.804, 4.389, 6.106], [9.289, 0.287, 13.436], [1.598, 4.3, 7.403], [7.39, 8.801, 12.121], [5.981, 8.136, 6.144], [6.727, 0.733, 11.198], [1.528, 5.65, 5.193], [5.331, 1.153, 10.499], [9.491, 1.085, 6.313], [6.094, 3.813, 9.124], [8.904, 10.156, 5.862], [3.611, 9.394, 7.639], [0.962, 7.053, 5.874], [2.502, 5.64, 13.31], [10.269, 8.319, 9.99], [6.471, 4.93, 10.204], [1.219, -0.037, 9.515], [8.2, 6.798, 9.904], [7.8, 10.033, 11.152], [4.083, 7.604, 10.944], [8.875, 8.168, 7.587], [4.966, 9.235, 8.53], [0.256, 5.11, 7.907], [4.835, 8.112, 12.303], [3.225, 4.883, 12.023], [3.306, 9.262, 6.04], [1.435, 0.877, 13.466], [5.02, 0.092, 9.366], [8.444, 2.309, 6.093], [3.1, 6.594, 23.288], [3.095, 0.283, 19.736], [3.096, 1.344, 23.291], [2.617, 8.247, 10.784], [6.598, 9.034, 23.347], [8.015, 8.145, 17.669], [4.845, 1.384, 21.337], [5.411, 3.214, 18.25], [10.099, 5.222, 21.817], [4.849, 2.637, 22.921], [1.35, 7.886, 22.919], [6.444, 9.828, 17.517], [8.347, 7.886, 22.919], [9.773, 9.513, 14.289], [10.021, 9.323, 17.928], [10.114, 0.081, 19.676], [8.348, 1.386, 21.336], [1.349, 2.636, 22.92], [1.579, 6.588, 19.211], [3.099, 9.034, 23.351], [3.075, 7.156, 17.658], [1.35, 4.108, 21.531], [1.344, 1.385, 21.335], [3.099, 3.785, 23.349], [10.097, 6.59, 23.289], [8.346, 6.636, 21.334], [4.965, 8.728, 16.382], [8.645, 7.141, 15.789], [6.597, 6.593, 23.289], [10.099, 3.782, 23.342], [10.294, 7.796, 19.139], [3.101, 10.472, 21.822], [1.301, 1.294, 19.133], [6.598, 1.344, 23.291], [6.598, 5.223, 21.818], [10.239, 2.577, 19.414], [8.918, 5.754, 17.368], [8.482, 6.611, 19.128], [4.706, 1.646, 19.23], [8.348, 9.359, 21.531], [6.598, 10.473, 21.821], [10.099, 9.03, 23.342], [6.599, 3.784, 23.346], [8.467, 1.486, 19.209], [4.846, 6.634, 21.332], [9.941, 6.145, 14.479], [6.632, 5.853, 19.63], [3.182, 5.425, 19.746], [1.434, 10.084, 17.854], [4.848, 4.107, 21.532], [4.848, 7.885, 22.919], [4.582, 0.348, 17.773], [8.125, 3.057, 18.155], [8.349, 2.637, 22.92], [4.13, 7.104, 15.848], [4.767, 6.648, 19.213], [4.848, 9.357, 21.532], [10.674, 4.223, 13.126], [9.87, 3.926, 17.837], [3.361, 9.231, 18.215], [10.1, 10.472, 21.819], [1.352, 9.359, 21.532], [3.099, 5.222, 21.819], [8.348, 4.109, 21.53], [2.881, 2.758, 18.997], [0.362, 6.238, 11.641], [5.158, 5.712, 17.224], [7.219, 8.046, 14.769], [2.897, 8.076, 19.791], [10.099, 1.34, 23.292], [1.348, 6.633, 21.334], [10.0, 5.326, 19.661], [5.339, 8.522, 18.845], [7.58, 3.372, 13.725], [3.454, 3.858, 16.616], [8.499, 0.125, 17.707], [9.675, 3.577, 15.814], [6.558, 0.557, 19.486], [1.12, 2.477, 17.334], [2.409, 7.932, 15.343], [2.107, 4.048, 11.243], [5.825, 3.673, 15.584], [7.852, 0.762, 13.944], [6.353, 4.797, 14.085], [0.256, 3.967, 10.831], [1.374, 4.914, 17.888], [7.7, 5.451, 15.026], [1.125, 9.261, 10.794], [0.75, 5.97, 13.151], [10.428, 8.2, 16.26], [6.663, 1.821, 14.785], [6.444, 7.681, 13.109], [1.718, 10.353, 14.735], [6.52, 0.872, 16.254], [0.978, 8.759, 14.758], [9.209, 4.257, 14.307], [0.979, 7.933, 13.306]]}, "run_times": ["melt and quench of 2 cells with the learned potential PET-MAD, 64 runs (169 atoms): 1,965 to 6,290 s each on 4 vCPUs (AMD EPYC, Intel Xeon).", "r²SCAN relaxation, 128 runs (169 atoms): 113 to 1,026 s each on 16 vCPUs (AMD EPYC, Intel Xeon).", "HSE06 single point, 4 runs (169 atoms): 698 to 1,092 s each on 16 vCPUs (AMD EPYC, Intel Xeon)."]}